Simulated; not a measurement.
{"formula": "KCoTc2O8", "space_group": "P-3", "property": "band gap", "method": {"name": "HSE06, without phonons or spin–orbit coupling", "program": "dft", "known_error": "In our tests HSE06 and r²SCAN disagreed on which magnets are half-metals, as on Co₂MnSi and Co₂FeSi, and we have no test of one spin's gap against measurement."}, "notes": ["HSE06 exaggerates a metal's splitting of the spins, and can make a half-metal of one that really has no such gap, or no moments.", "The calculation keeps the crystal's symmetry, so it could miss a gap that needs orbitals or charges to order, or atoms to pair.", "Spin–orbit coupling, which is left out, can open a gap in a partly filled 4d or 5d shell.", "An atomic sphere holds only a third to three quarters of a 4d or 5d ion's spin.", "The remaining notes are on the crystal's structure and ground state.", "r²SCAN+U can choose the wrong magnetic order, or give one to a crystal that really has none."], "caution": "Some of these results are doubtful; see the notes after them.", "structure": {"cell": {"a": 5.4, "c": 7.393}, "sites": [["K", "1a", 0, 0, 0], ["Co", "1b", 0, 0, 0.5], ["Tc", "2d", "1/3", "2/3", 0.2625], ["O", "2d", "1/3", "2/3", 0.03], ["O", "6g", 0.0657, 0.3311, 0.3352]], "relaxed_in": "r²SCAN+U (U = 2.3 eV on Co)", "starting_structure": "a calculated one from the Alexandria database"}, "values": {"band_gap_eV": 0.0, "gap_of_one_spin_eV": 3.86, "sizes_of_the_largest_moments_within_atomic_spheres_μB": {"Co": 2.56, "Tc": 0.2}}, "ground_state": {"method": "r²SCAN+U", "program": "dft", "energy_above_hull_meV_per_atom": 74, "band_gap_eV": 0.0, "magnetic_order": "ferromagnetic"}, "notes_on_the_results": {"notes": ["It is a half-metal in HSE06: the majority spin has a gap of 3.86 eV, with the Fermi level about 3.1 eV above the gap's lower edge.", "HSE06's state is the lower of two that were found with the d or f orbitals filled differently, by 7 meV per atom.", "In r²SCAN+U it is a half-metal too.", "The remaining notes are on the crystal's structure and ground state.", "The Co ions lie on a symmetry axis and, by a rough count from the net moment, may have their d level partly filled. Uniform strains that split it led to no clearly lower state, but no run started from a Jahn–Teller distortion that alternates from ion to ion. So r²SCAN+U could have missed a gap that needs such a distortion, or an order of the orbitals or charges.", "The ground state's Fermi level lies about 0.3 eV above a gap of about 1.8 eV, with 1 electron between them for every 12 atoms.", "The crystal comes out as a metal with its U, which suits insulators: a U favours moments, and an order of charges or orbitals that would open a gap can be missed."]}, "run_times": {"this_property": ["HSE06 single point with band energies, 2 runs (12 atoms, 81 k-points, bands at 7 k-points, spin-polarised): 1.9 to 4.0 min each on 16 vCPUs (Intel Xeon).", "PBEsol+U single point, 2 runs (12 atoms, 18 k-points, spin-polarised): 4 to 14 s each on 4 vCPUs.", "PBEsol+U search for the lowest filling of the orbitals (12 atoms, 18 k-points, spin-polarised, light settings): 91 s on 4 vCPUs (AMD EPYC).", "Together these used 1.7 vCPU-hours."]}}